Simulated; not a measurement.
{"formula": "GaNbO4", "space_group": "P2/c", "property": "Seebeck coefficient against doping and temperature", "of": {"carriers": "holes"}, "method": {"name": "Boltzmann equation at a constant relaxation time, on r²SCAN's bands with spin–orbit coupling", "program": "The DFT code and BoltzTraP2 26.3.1", "known_error": "In our only tests with gaps over 1 eV in r²SCAN, on three oxides and TiCoSb, whose gaps reach 2.2 eV, it fell short of all 14 measured coefficients, typically by a third."}, "notes": ["BoltzTraP2 interpolated the bands from 464 k-points that symmetry leaves distinct, and misses further points near the edges by about 2 meV.", "Each mass is that of one parabolic band with as many holes and the same conductivity or Seebeck coefficient.", "The values without an axis are for grains of all orientations side by side. In so low a symmetry the axes are the conductivity's principal ones, which are found anew at each doping and temperature.", "While one sign of carrier conducts, the coefficient depends on how the relaxation time changes with energy, and not on its length. The second set of values has scattering in proportion to the density of states, which in doped crystals missed measurements by more, nearly always falling short, and sometimes had the wrong sign.", "Doping only moves the Fermi level in the static crystal's bands, which is crude at 10²¹ per cm³. Phonon drag and polarons are left out, and whether the crystal can be so doped or so heated isn't calculated.", "The remaining notes are on the crystal's structure and ground state.", "In a wide-gap oxide of Ti, V, Nb, Ta, Mo or W, the gap in r²SCAN is typically 0 to 15% below the measured edge of absorption, by our tests."], "caution": "Some of these results are doubtful; see the notes after them.", "structure": {"cell": {"a": 4.612, "b": 5.575, "c": 4.95, "beta": 90.89}, "sites": [["Ga", "2e", 0, 0.1657, 0.25], ["Nb", "2f", 0.5, 0.6849, 0.25], ["O", "4g", 0.2287, 0.1135, 0.9224], ["O", "4g", 0.2717, 0.3862, 0.4205]], "relaxed_in": "r²SCAN", "starting_structure": "a calculated one from the Alexandria database"}, "values": {"net_doping_per_cm3": [1e+18, 1e+19, 1e+20, 1e+21], "seebeck_coefficient_microvolt_per_K": {"300 K": [754, 556, 360, 178], "600 K": [840, 642, 444, 249], "900 K": [878, 680, 481, 284]}, "seebeck_coefficient_with_scattering_by_density_of_states_microvolt_per_K": {"300 K": [649, 451, 260, 106], "600 K": [775, 577, 380, 194], "900 K": [837, 639, 441, 248]}, "seebeck_coefficient_by_axis_microvolt_per_K": {"best conducting": {"300 K": [756, 558, 361, 176], "600 K": [842, 643, 445, 253], "900 K": [885, 686, 488, 291]}, "second": {"300 K": [758, 559, 363, 180], "600 K": [843, 644, 446, 248], "900 K": [874, 675, 477, 279]}, "third": {"300 K": [746, 548, 353, 176], "600 K": [832, 634, 436, 241], "900 K": [872, 674, 476, 278]}}, "conductivity_over_relaxation_time_1e18_per_ohm_m_s": {"300 K": [0.011, 0.11, 1.0, 9.8], "600 K": [0.0079, 0.079, 0.79, 7.5], "900 K": [0.0064, 0.064, 0.63, 6.1]}, "conductivity_over_relaxation_time_by_axis_1e18_per_ohm_m_s": {"best conducting": {"300 K": [0.013, 0.13, 1.3, 12], "600 K": [0.0094, 0.094, 0.94, 9.0], "900 K": [0.0078, 0.078, 0.78, 7.6]}, "second": {"300 K": [0.012, 0.12, 1.2, 11], "600 K": [0.0093, 0.093, 0.92, 8.8], "900 K": [0.0074, 0.074, 0.73, 7.1]}, "third": {"300 K": [0.0071, 0.071, 0.7, 6.3], "600 K": [0.005, 0.05, 0.5, 4.7], "900 K": [0.0039, 0.039, 0.39, 3.7]}}, "fermi_level_below_the_valence_band_top_eV": {"300 K": [-0.15, -0.09, -0.03, 0.04], "600 K": [-0.38, -0.26, -0.14, -0.01], "900 K": [-0.62, -0.45, -0.27, -0.08]}, "conductivity_mass_in_electron_masses": {"300 K": [2.7, 2.7, 2.7, 2.9], "600 K": [3.6, 3.6, 3.6, 3.7], "900 K": [4.4, 4.4, 4.5, 4.6]}, "seebeck_mass_in_electron_masses": {"300 K": [7.5, 7.5, 7.6, 7.9], "600 K": [7.3, 7.3, 7.3, 7.2], "900 K": [6.5, 6.5, 6.5, 6.4]}, "highest_power_factor_over_relaxation_time_1e10_W_per_m_K2_s": {"300 K": 31, "600 K": 47, "900 K": 49}, "doping_at_that_power_factor_per_cm3": {"300 K": 1e+21, "600 K": 1e+21, "900 K": 1e+21}, "seebeck_coefficient_at_that_power_factor_microvolt_per_K": {"300 K": 178, "600 K": 249, "900 K": 284}, "gap_of_these_bands_eV": 3.59}, "ground_state": {"method": "r²SCAN", "program": "dft", "energy_above_hull_meV_per_atom": 0, "magnetic_order": "none"}, "notes_on_the_results": {"notes": ["The bands have a gap of 3.59 eV, against a gap of 3.59 eV without spin–orbit coupling.", "Within 0.3 eV of their top, the valence bands have maxima at a point near k = (0.36, 0, −0.1) (2 valleys), at Γ (one valley, 0.03 eV lower), at a point near k = (0.3, 0, 0.18) (2 valleys, 0.03 eV lower), at a point near k = (0.26, 0.5, 0.43) (2 valleys, 0.04 eV lower) and further off at other points. Here k is in the reciprocal axes of the conventional cell. Valleys with a barrier of under 15 meV between them count as one.", "The highest power factor is sought among the dopings of 10¹⁷ to 10²¹ per cm³ that give the coefficient the carriers' own sign, and leave the Fermi level within 0.5 eV of the gap. At 300, 600 and 900 K it is still rising at one of those limits."]}, "run_times": {"this_property": ["r²SCAN+SOC single point with band energies, 3 runs (12 atoms, 72 k-points): from 16 s (bands at 93 k-points) to 35 s (bands at 308 k-points) on 16 vCPUs (AMD EPYC), summing to 68 s.", "BoltzTraP2, band interpolation and Boltzmann transport (12 atoms, 14 bands, 464 irreducible k-points): 10 s on 4 vCPUs (AMD EPYC).", "BoltzTraP2, band interpolation and search for valleys (12 atoms, 14 bands, 464 irreducible k-points): 4 s on 4 vCPUs (AMD EPYC).", "Together these used 19 vCPU-minutes."]}}